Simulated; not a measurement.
{"formula": "K3Sb(NO3)3F3", "space_group": "Cmc2_1", "property": "relaxed structure and formation energy", "method": {"name": "r²SCAN", "program": "dft", "known_error": "On oxides and halides in our tests, it missed measured formation enthalpies by 0.07 eV per atom and volumes by 1% on average. Its competing phases and elements may have used any of our builds. Put on one zero, their energies agreed within 0.13 meV per atom in nine of ten, but about one magnetic run in fifty ended in another state."}, "notes": ["A learned potential took the relaxation's first steps, and DFT finished it. No distortion of lower symmetry was looked for, except any that an order of spins or orbitals brings, so the crystal may be unstable against one.", "The values with spin–orbit coupling rest on a further run, with no atom moved. All the others leave it out.", "The hull is built from a list of measured and predicted phases of these elements, in the same method. Most of those were relaxed by a learned potential and then loosely by DFT, which in a few left the potential's cell as it was.", "A label such as K1 counts that element's sites, in the structure's order.", "Our list of phases has no other structure of this formula, so none was compared.", "The gap in r²SCAN is typically 20 to 30% too narrow, by our tests."], "structure": {"cell": {"a": 11.363, "b": 13.875, "c": 7.232}, "sites": [["K", "4a", 0, 0.0998, 0], ["K", "8b", 0.2074, 0.323, 0.2771], ["Sb", "4a", 0, 0.3658, 0.8442], ["N", "4a", 0, 0.2008, 0.4794], ["N", "8b", 0.2375, 0.0533, 0.2589], ["O", "4a", 0, 0.2188, 0.3091], ["O", "8b", 0.0955, 0.1935, 0.5641], ["O", "8b", 0.1493, 0.0003, 0.2518], ["O", "8b", 0.18, 0.4686, 0.8707], ["O", "8b", 0.2465, 0.1258, 0.1593], ["F", "4a", 0, 0.4214, 0.0904], ["F", "8b", 0.1148, 0.2724, 0.9477]], "relaxed_in": "r²SCAN", "before_relaxation": {"source": "a calculated one from the Materials Project", "space_group": "Cmc2_1", "cell": {"a": 11.544, "b": 14.202, "c": 7.543}, "sites": [["K", "4a", 0, 0.0967, 0], ["K", "8b", 0.207, 0.322, 0.2684], ["Sb", "4a", 0, 0.3626, 0.8437], ["N", "4a", 0, 0.2029, 0.4785], ["N", "8b", 0.2398, 0.0535, 0.2495], ["O", "4a", 0, 0.2197, 0.3125], ["O", "8b", 0.0952, 0.196, 0.5606], ["O", "8b", 0.1522, 0.0004, 0.2427], ["O", "8b", 0.1781, 0.4676, 0.8584], ["O", "8b", 0.2483, 0.1251, 0.1523], ["F", "4a", 0, 0.4183, 0.0824], ["F", "8b", 0.1151, 0.2699, 0.9427]]}}, "values": {"formation_energy_eV_per_atom": -1.367, "energy_above_hull_meV_per_atom": 52, "cohesive_energy_eV_per_atom": 3.88, "band_gap_eV": 3.79, "gap_is_direct": true, "least_direct_gap_eV": 3.79, "density_g_per_cm3": 2.81, "volume_Å3_per_atom": 15.0, "magnetic_order": "none", "formation_energy_with_spin_orbit_eV_per_atom": -1.365, "band_gap_with_spin_orbit_eV": 3.78, "least_direct_gap_with_spin_orbit_eV": 3.78, "dimensions_of_bonding": 3, "is_polar": true, "nearest_neighbours_Å": {"N–O": 1.24, "Sb–F": 1.94, "K–F": 2.7}, "neighbours": {"K1": "2 F at 2.75 Å and 7 O at 2.78 to 3.05 Å [2 more O at 3.58 Å]", "K2": "3 F (1 at 2.70, 1 at 2.71 and 1 at 3.04 Å) and 7 O at 2.73 to 3.03 Å [1 more O at 3.58 Å]", "Sb": "3 F (1 at 1.94 and 2 at 1.99 Å) and 2 O at 2.50 Å [SbF₃ trigonal pyramid]", "N1 and N2": "3 O at 1.24 to 1.27 Å", "O1, O3 and O5": "1 N at 1.24 to 1.26 Å and 3 K at 2.78 to 3.05 Å", "O2": "1 N at 1.25 Å and 2 K at 2.73 and 3.03 Å", "O4": "1 N at 1.27 Å, 1 Sb at 2.50 Å (N–O–Sb 115°) and 1 K at 2.99 Å", "F1": "1 Sb at 1.94 Å and 2 K at 3.04 Å", "F2": "1 Sb at 1.99 Å and 3 K (1 at 2.70, 1 at 2.71 and 1 at 2.75 Å)"}, "shortest_distances_of_other_pairs_Å": {"K–N": 3.25, "K–K": 3.85, "K–Sb": 3.86}, "lowest_mixture_of_other_formulas": [{"formula": "KNO3", "space_group": "Pnma", "share_of_atoms": 0.611, "formation_energy_eV_per_atom": -1.059, "structure_is_from": "the Materials Project"}, {"formula": "K2Sb2OF10", "space_group": "P2_1/c", "share_of_atoms": 0.237, "formation_energy_eV_per_atom": -2.691, "structure_is_by_analogy": true}, {"formula": "KSb5O13", "space_group": "P2_1/m", "share_of_atoms": 0.08, "formation_energy_eV_per_atom": -1.573, "structure_is_from": "the Materials Project"}, {"formula": "N2O4", "space_group": "Im-3", "share_of_atoms": 0.055, "formation_energy_eV_per_atom": -0.176, "structure_is_from": "the Materials Project"}, {"formula": "N2", "space_group": "Pa-3", "share_of_atoms": 0.017, "formation_energy_eV_per_atom": -0.016, "structure_is_from": "the Materials Project"}], "energy_above_that_mixture_meV_per_atom": 52}, "measured": ["Measured: volume 15.19 Å³/atom (diffraction)."], "notes_on_the_results": {"notes": ["Through its 2 O and 3 F, Sb shares corners with 2 N. Through its 3 O, N1 shares no corner. Through its 3 O, N2 shares a corner with 1 Sb. That count leaves out K.", "The formation energy is relative to bcc K, rhombohedral Sb, N₂ molecules, O₂ molecules and F₂ molecules.", "The relaxed crystal is itself among the listed phases, one from the Materials Project, and the Materials Project or the COD lists a sample in its space group.", "No moments survive from a start with parallel spins.", "The band gap is direct, at a point near k = (0, 0.44, 0.44). The valence bands are as high at the zone-boundary point k = (0, 1, 0.5), to within 0.01 eV. The conduction bands are as low at the zone-boundary point k = (0, 0, 0.5), to within 0.01 eV. Here k is in the reciprocal axes of the conventional cell."]}, "run_times": {"relaxation_and_ground_state": ["The learned potential PET-MAD, first guess at the structure, which DFT may not use (38 atoms): 15 s on 4 vCPUs (AMD EPYC).", "r²SCAN single point, 2 runs (38 atoms, 16 k-points): 18 s and 42 s (spin-polarised) on 4 vCPUs (AMD EPYC).", "r²SCAN single point (38 atoms, 105 k-points): 25 s on 16 vCPUs (AMD EPYC).", "r²SCAN relaxation (38 atoms, 16 k-points, 10 steps): 21 s on 16 vCPUs (AMD EPYC).", "r²SCAN single point with band energies, 3 runs (38 atoms, 16 k-points): from 12 s (bands at 14 k-points) to 28 s (bands at 48 k-points) on 16 vCPUs (AMD EPYC), summing to 57 s.", "r²SCAN+SOC single point with band energies (38 atoms, 16 k-points, bands at 12 k-points): 39 s on 16 vCPUs (AMD EPYC).", "Together these used 43 vCPU-minutes."]}}